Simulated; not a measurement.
{"formula": "NaCaAlF6·H2O", "space_group": "C2/c", "property": "effective masses", "method": {"name": "r²SCAN without spin–orbit coupling or phonons, as the bare bands' conductivity masses, averaged over each edge's carriers at 300 K", "program": "The DFT code and BoltzTraP2 26.3.1", "known_error": "We have no test on bands as narrow as its holes', whose masses depend strongly on the functional, and whose real carriers often hop as small polarons, while in our tests the electrons' masses of 12 semiconductors were 8% off HSE06's."}, "notes": ["A carrier's mass is the harmonic mean over directions.", "The distance to the next band is the least at one k-point, among the states within 0.1 eV of the edge.", "A density-of-states mass gives the effective density of states at 300 K, and can lie under the conductivity mass where a band isn't parabolic.", "Values are capped at 50 mₑ. A heavier mass is only rough, and the interpolation's noise can make it far too light.", "The remaining notes are on the crystal's structure and ground state.", "The gap of a halide in r²SCAN is typically 25 to 35% too narrow, by our tests."], "values": {"electron_mass_mₑ": 0.56, "electron_masses_by_direction_mₑ": {"at 4° from [10−1]": 0.54, "at 11° from [101]": 0.55, "along b": 0.59}, "electron_density_of_states_mass_mₑ": 0.56, "effective_density_of_conduction_states_at_300_K_per_cm3": 1e+19, "conduction_bottom_at": "Γ", "distance_to_the_next_conduction_band_eV": 1.58, "hole_mass_mₑ": 12, "hole_masses_by_direction_mₑ": {"along b": 6.6, "at 8° from the normal to the ab plane": 12, "at 8° from a": "over 50"}, "hole_density_of_states_mass_mₑ": 11, "effective_density_of_valence_states_at_300_K_per_cm3": 8.6e+20, "valence_top_at": "Γ", "distance_to_the_next_valence_band_eV": 0.0}, "structure": {"cell": {"a": 12.086, "b": 10.375, "c": 9.834, "beta": 127.49}, "sites": [["Na", "8f", 0.1151, 0.1205, 0.4932], ["Ca", "4e", 0, 0.4232, 0.25], ["Ca", "4e", 0, 0.8168, 0.25], ["Al", "8f", 0.2225, 0.1238, 0.2555], ["O", "8f", 0.1098, 0.3766, 0.9296], ["H", "8f", 0.1231, 0.3913, 0.0365], ["H", "8f", 0.2028, 0.3836, 0.9597], ["F", "8f", 0.0879, 0.2403, 0.1978], ["F", "8f", 0.1023, 0.0013, 0.2235], ["F", "8f", 0.149, 0.1074, 0.0291], ["F", "8f", 0.1547, 0.499, 0.203], ["F", "8f", 0.1628, 0.2508, 0.7157], ["F", "8f", 0.2002, 0.3651, 0.5197]], "relaxed_in": "r²SCAN", "starting_structure": "a calculated one from the Materials Project"}, "ground_state": {"method": "r²SCAN", "program": "dft", "energy_above_hull_meV_per_atom": 0, "magnetic_order": "none"}, "notes_on_the_results": {"notes": ["Holes, whose edge lies at Γ: 6.57 mₑ along b, 12.2 at 8° from the normal to the ab plane and 53 at 8° from a, with a harmonic mean of 11.8. Their density-of-states mass, with all bands and valleys, is 10.5 mₑ. At the edge's own wavevector, the next band lies 0.09 eV lower. Among the states within 0.1 eV of the edge, that vertical distance falls to zero."]}, "run_times": {"this_property": ["r²SCAN single point with band energies, 5 runs (48 atoms, 24 k-points): from 16 s (bands at 39 k-points) to 75 s (bands at 320 k-points) on 16 vCPUs (AMD EPYC), summing to 3.7 min.", "BoltzTraP2, band interpolation and Boltzmann transport (48 atoms, 8 bands, 320 irreducible k-points): 4 s on 4 vCPUs (Intel Xeon).", "Together these used 59 vCPU-minutes."]}}